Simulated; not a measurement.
{"formula": "Na2Mn3Br8", "space_group": "R-3m", "property": "magnetic ground state among collinear orders", "method": {"name": "r²SCAN+U+rVV10 (U = 1.7 eV on Mn)", "program": "dft", "known_error": "On oxides and halides with a U in our tests, it told rightly whether a magnet has a net moment or is an antiferromagnet in 158 of 184, missed measured ordered moments by 0.3 μB on average, and gave an order to 10 of 11 that really have none. Its competing phases and elements may have used any of our builds. Put on one zero, their energies agreed within 0.13 meV per atom in nine of ten, but about one magnetic run in fifty ended in another state."}, "notes": ["The moments are spins alone, and a site's is that within a sphere whose radius is about 0.4 of its atom's shortest bond.", "A label such as Br1 counts that element's sites, in the structure's order.", "In our tests on five chlorides and bromides, the gap in r²SCAN with a U was up to 1.5 eV too narrow."], "caution": "Some of these results are doubtful; see the notes after them.", "structure": {"cell": {"a": 7.788, "c": 20.719}, "sites": [["Na", "6c", 0, 0, 0.3379], ["Mn", "9d", 0.5, 0, 0.5], ["Br", "6c", 0, 0, 0.0932], ["Br", "18h", 0.1616, 0.8384, 0.2402]], "relaxed_in": "r²SCAN+U+rVV10 (U = 1.7 eV on Mn)", "starting_structure": "a calculated one, made by putting other elements into a structure from the Materials Project or the Crystallography Open Database and relaxing it with the learned potential PET-OMat"}, "values": {"magnetic_order": "antiferromagnetic", "kind_of_order_is_decided_in_this_method": true, "net_moment_μB_per_formula_unit": 0.0, "site_moments_μB": {"Mn": [4.57, -4.57], "Br1": [0.06, -0.06], "Br2": [0.04, -0.04]}, "list_of_orders": [{"order": "the ground state's order (spins opposed in none of the Mn–Mn pairs at 3.89 Å, none at 6.74 Å and all at 7.26 Å)", "energy_meV_per_magnetic_atom": -0.7}, {"order": "parallel spins", "energy_meV_per_magnetic_atom": 0}, {"order": "spins opposed in 2/3 of the Mn–Mn pairs at 3.89 Å, 1/3 at 6.74 Å and 2/3 at 7.26 Å", "energy_meV_per_magnetic_atom": 0.6}, {"order": "spins opposed in 2/3 of the Mn–Mn pairs at 3.89 Å, 1/3 at 6.74 Å and 1/3 at 7.26 Å", "energy_meV_per_magnetic_atom": 0.7}]}, "ground_state": {"method": "r²SCAN+U+rVV10", "program": "dft", "energy_above_hull_meV_per_atom": 21}, "notes_on_the_results": {"notes": ["By their coarse meshes of k-points, the list's energies can be several meV off.", "Spins are parallel out to 6.74 Å, and opposed in all of the Mn–Mn pairs at 7.26 Å and in none at 7.79 Å. The spins form alternating (001) layers, 6.9 Å apart.", "This is the lowest state found from six collinear starts. The list's distances and energies, per Mn, are from rougher runs with fewer k-points, on the structure relaxed from parallel spins. With the full k-points, and relaxed only where that promised a gain, this state lies 0.7 meV per Mn below parallel spins. Relaxing this order promised next to no gain, so its structure is the one to which the parallel start relaxed. The list leaves out further states, from +1.5 up."]}}